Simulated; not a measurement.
{"formula": "NbSnSb", "space_group": "Fmmm", "property": "Bader charges", "method": {"name": "r²SCAN, with Bader's analysis of the density", "program": "our DFT code", "known_error": "In our tests on over 100 crystals, our DFT code's and VASP's mean charges of an element differed by 0.01 e in the median, and by about 0.3 e at most, in perchlorates, where our DFT code's match a calculation with all the electrons."}, "notes": ["A Bader charge is not an oxidation state: in a salt it's usually smaller, and in an alloy it also counts how the atoms share the space.", "Our own script averages the atoms' charges, and gives any maximum of the density on a bond between two like atoms of a non-metal or metalloid to those atoms.", "Electrons between the atoms, as in an electride, count as an atom's unless the density has a maximum there.", "The values leave out spin–orbit coupling.", "The remaining notes are on the crystal's structure and ground state.", "r²SCAN puts grey tin, the reference for Sn, about 0.1 eV per atom too far below white tin, the metal (against the real difference in Mehl et al., arXiv:2010.07168). So a metal's formation energy can be about 0.1 eV too high for each Sn atom, as our fit to measured intermetallics also finds, with a wide scatter. That changes its energy above the hull only where elemental Sn is a competing phase."], "caution": "The crystal's structure or ground state is in some doubt; see the notes after the results.", "structure": {"cell": {"a": 5.711, "b": 9.456, "c": 9.831}, "sites": [["Nb", "8f", 0.25, 0.25, 0.25], ["Sn", "8h", 0, 0.1539, 0], ["Sb", "8i", 0, 0, 0.3507]], "relaxed_in": "r²SCAN", "starting_structure": "a calculated one from the Materials Project"}, "values": {"mean_charges_e": {"Nb": 0.7, "Sn": -0.24, "Sb": -0.46}, "mean_basin_volumes_Å3": {"Nb": 16.5, "Sn": 24.1, "Sb": 25.7}}, "ground_state": {"method": "r²SCAN", "program": "our DFT code", "energy_above_hull_meV_per_atom": 36, "magnetic_order": "none"}, "notes_on_the_results": {"notes": ["The remaining notes are on the crystal's structure and ground state.", "Another structure of this formula, one from Alexandria in space group Fddd, lies 16 meV per atom below the crystal."]}, "run_times": {"this_property": ["Our DFT code, r²SCAN single point with Bader charges (6 atoms, 9×9×9 k-mesh): 25 s on 4 vCPUs (AMD EPYC)."]}}